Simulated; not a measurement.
{"formula": "Sc3SbO7", "space_group": "C222_1", "property": "Pockels effect", "method": {"name": "r²SCAN perturbation theory for χ⁽²⁾, the Raman tensors, the Born charges and the vibrations at Γ, in a clamped cell at 0 K and at low optical frequency", "program": "The DFT code, with our own scripts for combining those by Veithen, Gonze and Ghosez's formula", "known_error": "In our tests of χ⁽²⁾, from which the electrons' part follows, on 17 crystals with gaps over 1.5 eV in r²SCAN, a main entry was typically 15% from the one measured with infrared light and at worst 3 times it, in NaNO₂, and small entries were far rougher."}, "notes": ["The electrons' response keeps r²SCAN's own gap, which is about 4.1 eV on its k-mesh, though a mesh can miss the band edges. The electrons' part of r doesn't rest on the vibrations, and is given for its own best directions.", "The values leave out spin–orbit coupling.", "The remaining notes are on the crystal's structure and ground state.", "The gap in r²SCAN is typically 20 to 30% too narrow, by our tests."], "caution": "Some of these results are doubtful; see the notes after them.", "structure": {"cell": {"a": 7.142, "b": 9.998, "c": 7.087}, "sites": [["Sc", "4a", 0.0268, 0, 0], ["Sc", "8c", 0.2326, 0.2635, 0.7546], ["Sb", "4a", 0.5009, 0, 0], ["O", "4b", 0, 0.1282, 0.25], ["O", "4b", 0, 0.5812, 0.25], ["O", "4b", 0, 0.857, 0.25], ["O", "8c", 0.1942, 0.3681, 0.0399], ["O", "8c", 0.2096, 0.3755, 0.4679]], "relaxed_in": "r²SCAN", "starting_structure": "a calculated one from the Alexandria database"}, "values": {"largest_r_pm_per_V": null, "largest_n3r_pm_per_V": null, "largest_n3r_over_the_permittivity_along_the_field_pm_per_V": null, "largest_electrons_part_pm_per_V": 0.01, "refractive_indices_for_light_polarised": {"along a": 2.094, "along b": 2.105, "along c": 2.085}}, "ground_state": {"method": "r²SCAN", "program": "dft", "energy_above_hull_meV_per_atom": 58, "magnetic_order": "none"}, "notes_on_the_results": {"notes": ["No r is given. A vibration at Γ is imaginary, at 89i cm⁻¹, so in r²SCAN the crystal would distort, unless zero-point motion or heat holds it. The ions' response is given only at a minimum. That vibration's kinetic energy is 80% Sc and 17% O. Moving the atoms along the vibration at 89i cm⁻¹ would lower the space group to P2_1."]}, "run_times": {"this_property": ["r²SCAN DFPT Raman tensors and χ⁽²⁾ with their ground state (22 atoms, 3×3×3 k-mesh, further k-points of its own for the field's response): 3.0 min on 16 vCPUs (Intel Xeon).", "r²SCAN DFPT Γ-point phonons, permittivity and Born charges with their ground state (22 atoms, 48 k-points, further k-points of its own for the field's response): 3.4 min on 16 vCPUs (Intel Xeon).", "Together these used 1.7 vCPU-hours."]}}